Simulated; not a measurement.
{"formula": "C6H8CdClO3P", "space_group": "C2/c", "property": "electric field gradients and quadrupole couplings", "method": {"name": "r²SCAN+rVV10", "program": "dft", "known_error": "In our tests on 74 crystals, 83 quadrupole couplings of various elements lay typically 10% from the measured ones, and within 25% four times in five, though small ones can be far off."}, "notes": ["The gradients are for atoms at rest. Vzz is the tensor's principal value of largest size. A coupling is the size of eQVzz/h, for the isotope's tabulated quadrupole moment Q (Stone, IAEA, INDC(NDS)-0833, 2021). A site's number counts its element's sites in the structure's order.", "Our tests had no ²H. Where water or a CH₃, NH₃ or NH₄ group turns, a measured coupling is an average, and can be far smaller.", "The remaining notes are on the crystal's structure and ground state.", "The gap in r²SCAN+rVV10 is typically 20 to 30% too narrow, by our tests."], "values": {"sites": {"Cd1": {"Vzz_1e21_V_per_m2": -6.94, "asymmetry": 0.66}, "Cd2": {"Vzz_1e21_V_per_m2": 2.21, "asymmetry": 0.11}, "H1": {"Vzz_1e21_V_per_m2": 3.85, "asymmetry": 0.11, "isotope": "2H", "quadrupole_coupling_size_MHz": 0.266, "highest_NQR_line_MHz": 0.207}, "H2": {"Vzz_1e21_V_per_m2": 2.97, "asymmetry": 0.16, "isotope": "2H", "quadrupole_coupling_size_MHz": 0.205, "highest_NQR_line_MHz": 0.162}, "H3": {"Vzz_1e21_V_per_m2": 1.65, "asymmetry": 0.01, "isotope": "2H", "quadrupole_coupling_size_MHz": 0.114, "highest_NQR_line_MHz": 0.086}, "H4": {"Vzz_1e21_V_per_m2": 2.84, "asymmetry": 0.05, "isotope": "2H", "quadrupole_coupling_size_MHz": 0.196, "highest_NQR_line_MHz": 0.15}, "H5": {"Vzz_1e21_V_per_m2": 2.8, "asymmetry": 0.04, "isotope": "2H", "quadrupole_coupling_size_MHz": 0.194, "highest_NQR_line_MHz": 0.147}, "H6": {"Vzz_1e21_V_per_m2": 2.83, "asymmetry": 0.07, "isotope": "2H", "quadrupole_coupling_size_MHz": 0.195, "highest_NQR_line_MHz": 0.15}, "H7": {"Vzz_1e21_V_per_m2": 2.88, "asymmetry": 0.05, "isotope": "2H", "quadrupole_coupling_size_MHz": 0.199, "highest_NQR_line_MHz": 0.152}, "H8": {"Vzz_1e21_V_per_m2": 2.85, "asymmetry": 0.05, "isotope": "2H", "quadrupole_coupling_size_MHz": 0.197, "highest_NQR_line_MHz": 0.15}, "C1": {"Vzz_1e21_V_per_m2": 2.04, "asymmetry": 0.44}, "C2": {"Vzz_1e21_V_per_m2": 3.22, "asymmetry": 0.13}, "C3": {"Vzz_1e21_V_per_m2": 3.07, "asymmetry": 0.15}, "C4": {"Vzz_1e21_V_per_m2": 3.56, "asymmetry": 0.01}, "C5": {"Vzz_1e21_V_per_m2": 3.08, "asymmetry": 0.1}, "C6": {"Vzz_1e21_V_per_m2": 3.09, "asymmetry": 0.08}, "P": {"Vzz_1e21_V_per_m2": -2.44, "asymmetry": 0.51}, "O1": {"Vzz_1e21_V_per_m2": 7.93, "asymmetry": 0.68, "isotope": "17O", "quadrupole_coupling_size_MHz": 4.91, "highest_NQR_line_MHz": 1.37}, "O2": {"Vzz_1e21_V_per_m2": 8.37, "asymmetry": 0.35, "isotope": "17O", "quadrupole_coupling_size_MHz": 5.18, "highest_NQR_line_MHz": 1.52}, "O3": {"Vzz_1e21_V_per_m2": -13.1, "asymmetry": 0.74, "isotope": "17O", "quadrupole_coupling_size_MHz": 8.08, "highest_NQR_line_MHz": 2.23}, "Cl": {"Vzz_1e21_V_per_m2": -5.45, "asymmetry": 0.41, "Vzz_axis": "towards a neighbouring H", "isotope": "35Cl", "quadrupole_coupling_size_MHz": 10.8, "highest_NQR_line_MHz": 5.53}}}, "structure": {"cell": {"a": 24.742, "b": 5.821, "c": 13.741, "beta": 120.34}, "sites": [["Cd", "4a", 0, 0, 0], ["Cd", "4e", 0, 0.2323, 0.25], ["H", "8f", 0.058, 0.4333, 0.998], ["H", "8f", 0.061, 0.3933, 0.1125], ["H", "8f", 0.076, 0.2447, 0.8644], ["H", "8f", 0.1644, 0.0693, 0.2491], ["H", "8f", 0.1606, 0.212, 0.0665], ["H", "8f", 0.1705, 0.3935, 0.3804], ["H", "8f", 0.2146, 0.1193, 0.5413], ["H", "8f", 0.2204, 0.4446, 0.6711], ["C", "8f", 0.1605, 0.2672, 0.8102], ["C", "8f", 0.1911, 0.0804, 0.7956], ["C", "8f", 0.1945, 0.4622, 0.8689], ["C", "8f", 0.2108, 0.2183, 0.1005], ["C", "8f", 0.2413, 0.0311, 0.0867], ["C", "8f", 0.2444, 0.4113, 0.1598], ["P", "8f", 0.0793, 0.2606, 0.7653], ["O", "8f", 0.0481, 0.0447, 0.6959], ["O", "8f", 0.0488, 0.4864, 0.708], ["O", "8f", 0.0621, 0.312, 0.0501], ["Cl", "8f", 0.0825, 0.2163, 0.4635]], "relaxed_in": "r²SCAN+rVV10", "starting_structure": "a measured one from the Crystallography Open Database"}, "ground_state": {"method": "r²SCAN+rVV10", "program": "dft", "energy_above_hull_meV_per_atom": 132, "magnetic_order": "none"}, "notes_on_the_results": {"notes": ["By Löwdin's projections, Cl's p orbital along the axis of Vzz holds 1.92 electrons, and the two across it 1.88 each on average. These counts move charge from anions to cations, so they compare only between sites with like neighbours, and to about 0.03 electron. In our tests an imbalance of under 0.2 electron followed the gradient poorly."]}, "run_times": {"this_property": ["r²SCAN+rVV10 single point with electric field gradients (80 atoms, 60 k-points): 46 s on 16 vCPUs (AMD EPYC).", "r²SCAN+rVV10 single point (80 atoms, 60 k-points): 59 s on 16 vCPUs (AMD EPYC).", "Together these used 28 vCPU-minutes."]}}